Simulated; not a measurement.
{"formula": "Sc2RuAl", "space_group": "P4/mmm", "property": "optical response and colour of a metal", "method": {"name": "r²SCAN", "program": "dft", "known_error": "In our tests on 21 metals, its reflectance near 633 nm missed the measured one by 4 percentage points in the median, but by 19 to 28 in copper, TiN and AuAl₂, and in an earlier test by 38 in VN."}, "notes": ["The spectrum is that of independent particles, without local fields or spin–orbit coupling. The free electrons' damping isn't calculated, but taken as 0.1 eV. The transitions between bands are smeared by 0.1 eV, and their lifetimes, which would smooth peaks and dips, are left out.", "A reflectance is a flat surface's at normal incidence, and the colour is that of its mirror reflection in daylight. They and ε are means over polarisations. The film is free-standing and has that mean ε, and the sunlight is AM1.5G. The sphere is far smaller than the wavelength, and a value for a range is a mean over photon energy. The dip is the lowest clear local minimum from 390 to 750 nm, and its place is only rough.", "The lowest plasmon is taken as the first energy at which ε₁ rises through zero with an ε₂ under 2, or under 5 if that zero is sharp. The strongest peak of energy loss can lie far higher. Over 8 eV ε₁ often grazes zero, so the plasmon can be many eV wide, and another zero could have counted. Its energy hasn't been tested against measurement."], "caution": "The crystal's structure or ground state is in some doubt; see the notes after the results.", "structure": {"cell": {"a": 4.564, "c": 3.388}, "sites": [["Sc", "2e", 0, 0.5, 0.5], ["Ru", "1a", 0, 0, 0], ["Al", "1c", 0.5, 0.5, 0]], "relaxed_in": "r²SCAN", "starting_structure": "a calculated one from the Open Quantum Materials Database"}, "values": {"unscreened_plasma_energy_of_free_electrons_eV": 4.37, "least_unscreened_plasma_energy_over_polarisations_eV": 4.13, "polarisation_of_plasmon_and_onset": "none, as they are those of the mean ε", "lowest_plasmon_eV": 13.99, "interband_onset_eV": null, "reflectance_percent": {"450 nm": 50, "550 nm": 50, "633 nm": 51, "650 nm": 51}, "permittivity_at_633_nm": {"ε1": 4.8, "ε2": 20}, "dip_in_reflectance": {"wavelength_nm": 490, "reflectance_percent": 49}, "interband_ε2": {"0.5 eV": 27, "0.75 eV": 21, "1 eV": 11, "1.25 eV": 22, "1.5 eV": 26, "2 eV": 19, "3 eV": 18, "5 eV": 8.8}, "colour_CIELAB": {"L*": 76, "a*": 1, "b*": 0, "C*": 1}, "sunlight_absorbed_by_an_opaque_piece_percent": 47, "daylight_through_a_10_nm_film_percent": 24, "width_of_hyperbolic_range_eV": 0.06, "absorption_of_a_small_sphere_in_water_um2_per_um3": {"400 to 700 nm": 12, "700 to 1350 nm": 5.8}, "mean_interband_ε2_from_800_to_2500_nm": 21}, "ground_state": {"method": "r²SCAN", "program": "dft", "energy_above_hull_meV_per_atom": 60, "magnetic_order": "none"}, "notes_on_the_results": {"notes": ["The free electrons' plasma energy is 4.37 eV (4.5 across c and 4.1 along c). The mean ε₁ first rises through zero at 0.95 eV, but with an ε₂ of 12 that is too damped to count as a plasmon. The lowest zero that is sharp, or has little loss, is the plasmon at 13.99 eV.", "Up to 8 eV, the mean ε₂ of the transitions between bands has a local peak of 26 at 1.5 eV. It is already over 1 at 0.3 eV, the lowest energy that is looked at, so no onset is given. A clear window, in which it stays under 1 just above the plasmon, is looked for only where the plasmon lies under 5 eV.", "At 633 nm, by axis, ε is 9.1 + 18i across c and −3.8 + 23i along c. Depending on the polarisation, it reflects 47% across c and 59% along c, a contrast of 12 points.", "Between 0.5 and 5 eV, a small sphere of it in water absorbs with its most prominent peak at 1.01 eV, where its cross-section for each volume is 7.4 μm² per μm³ and ε is −3.4 + 11i for the polarisation that absorbs most. By 5 eV that cross-section has risen further, to 61. The sphere's plasmon needs ε₁ near −3.5 and a small ε₂.", "From 0.86 eV to 0.92 eV the crystal is hyperbolic: ε₁ is negative for one polarisation and positive for another, and in both larger in size than ε₂. The loss matters least at 0.89 eV, where ε is −17 + 14i across c and 15 + 12i along c. Its lower end is set by the positive ε₁, and just beyond it ε is 11 + 12i along c. Its upper end is set by the negative ε₁, and just beyond it ε is −12 + 12i across c.", "The remaining notes are on the crystal's structure and ground state.", "The crystal lies 60 meV per atom above another structure of this formula, one built by analogy with a form of Sc₂RuIn, in space group P4/mmm too but with its atoms arranged differently."]}, "run_times": {"this_property": ["r²SCAN single point with independent-particle optics (4 atoms, 800 k-points, 200-point k-mesh for the optics, 58 bands, k·p interpolation between the k-points): 16 s on 4 vCPUs (AMD EPYC)."]}}